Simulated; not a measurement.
{"material": "amorphous Ga₆₁In₁₅Zn₁₃Si₁₁ oxide", "family": "amorphous oxide semiconductors", "design": {"base": "Ga", "second": "In", "second_percent": 15, "third": "Zn", "third_percent": 13, "fourth": "Si", "fourth_percent": 11}, "nominal_atomic_percent": {"Ga": 24.5, "In": 6.02, "O": 59.84, "Si": 4.42, "Zn": 5.22}, "method": "The learned potential PET-MAD-S 1.6 cooled 6 melts of about 98 atoms (starting temperature 2900 to 3300 K) at 63 to 74 K/ps, with its pressure corrected to DFT's, to 45% of their starting temperature, and then to 300 K in a few ps. r²SCAN+rVV10 then relaxed each glass's atoms and volume at 0 K. Springs kept the hot anions from pairing. So fast a quench leaves more disorder than a real glass has, and the composition may really crystallise or unmix. VASP then calculated the cells in r²SCAN+rVV10 at one k-point, without spin. A learned potential proposes how the ions follow a strain or a field, and directions in which it slides are pinned. That can leave one cell's modulus a fifth too high. The moduli are Voigt's averages, an upper bound. Neighbours are counted within 1.32 times the cation's usual distance to its three nearest anions, and their means are over the cations. The mean bond length averages each kind of bond's median. The formation energy is from the elements' crystals and molecules, with no correction. The electrons' responses are plain r²SCAN's. The spectrum is of independent electrons on a finer mesh, with the empty bands raised by HSE06's shift. Tauc's line is fitted where α is 30,000 to 200,000 per cm, and no gap is given where it ends well below the cells' lowest transitions. The index is at 633 nm, from ε∞ in a finite field, with that spectrum's dispersion.", "check_against_measurements": {"summary": "Against measurements on dense films and bulk glasses of oxides and oxynitrides, this method's mean error, and its root-mean-square error in a change, were: density 1% low and 5% (45 cases); Young's modulus 18% low and 21% (29 cases); index 1% high and 3% (34 cases); dielectric constant κ 3% low and 37% (76 cases); Tauc gap 13% low and 23% (31 cases, and 1 with no value). Over amorphous materials of all sorts, they were 1% high and 2% for 50 bond lengths, and 1% high and 13% for 53 coordination numbers. No formation energy or thermal conductivity was compared.", "properties": {"density": {"bar": "met", "least_change_taken_as_resolved": "12%"}, "Young's modulus": {"bar": "missed, with an error in a change of 21% (23% among films), against a bar of 11% and 64% for predicting no change", "least_change_taken_as_resolved": "26%"}, "refractive index": {"bar": "missed, with an error in a change of 4.1% among films, against a bar of 3.5% and 19% for predicting no change", "least_change_taken_as_resolved": "7%"}, "dielectric constant κ": {"bar": "missed, with an error in a change of 37% (45% among films), against a bar of 15% and 90% for predicting no change", "least_change_taken_as_resolved": "57%"}, "mean bond length": {"bar": "missed, with an error in a change of 2.7% among films, against a bar of 2% and 22% for predicting no change", "least_change_taken_as_resolved": "4%"}, "mean coordination number": {"bar": "missed, with an error in a change of 13% (15% among films), against a bar of 10% and 69% for predicting no change", "least_change_taken_as_resolved": "17%"}}}, "density_g_per_cm3": {"mean": 5.138, "standard_error": 0.044, "cells": 6}, "youngs_modulus_gpa": {"mean": 99.151, "standard_error": 4.126, "cells": 6}, "refractive_index": {"mean": 1.874, "standard_error": 0.008, "cells": 4}, "static_dielectric_constant": {"mean": 10.626, "standard_error": 0.508, "cells": 4}, "mean_coordination": {"mean": 4.536, "standard_error": 0.023, "cells": 6}, "mean_bond_length_angstrom": {"mean": 1.915, "standard_error": 0.002, "cells": 6}, "formation_energy_ev_per_atom": {"mean": -2.042, "standard_error": 0.008, "cells": 6}, "neighbours": {"Ga": {"O": {"number": 4.507, "median_distance_angstrom": 1.883}}, "In": {"O": {"number": 5.333, "median_distance_angstrom": 2.14}}, "O": {"Ga": {"number": 1.839, "median_distance_angstrom": 1.883}, "In": {"number": 0.544, "median_distance_angstrom": 2.14}, "Si": {"number": 0.295, "median_distance_angstrom": 1.629}, "Zn": {"number": 0.368, "median_distance_angstrom": 1.976}}, "Si": {"O": {"number": 4.0, "median_distance_angstrom": 1.629}}, "Zn": {"O": {"number": 4.194, "median_distance_angstrom": 1.976}}}, "notes_on_the_results": {"remarks": ["HSE06's highest filled and lowest empty levels at Γ, which may be a defect's, lie 3.43, 3.32, 3.12, 3.32 eV apart in the cells. It puts the six levels on each side of the gap 1.23 eV further apart, on average, than r²SCAN does.", "No Tauc gap is given, since the fitted line ends below the cells' lowest transitions.", "The cells' own indices are 1.850, 1.890, 1.878, 1.876, and those cells' mean density is 5.108 g/cm³."]}, "run_times": ["melt and quench on the learned potential PET-MAD-S 1.6, 6 runs (97 to 100 atoms): 4,622 to 6,123 s each on 4 vCPUs (Intel Xeon).", "r²SCAN+rVV10 relaxation in VASP, 6 runs (97 to 100 atoms): 640 to 5,437 s each on 16 vCPUs (AMD EPYC, Intel Xeon).", "r²SCAN response to a field in VASP, 4 runs (97 to 100 atoms): 1,089 to 3,133 s each on 16 vCPUs (AMD EPYC, Intel Xeon).", "r²SCAN+rVV10 force constants in VASP, 4 runs (97 to 100 atoms): 1,459 to 1,873 s each on 16 vCPUs (Intel Xeon).", "r²SCAN+rVV10 elastic constants in VASP, 6 runs (97 to 100 atoms): 1,995 to 3,539 s each on 16 vCPUs (AMD EPYC).", "HSE06 levels in VASP, 4 runs (97 to 100 atoms): 216 to 340 s each on 16 vCPUs (Intel Xeon).", "r²SCAN optical spectrum in VASP, 4 runs (97 to 100 atoms): 1,115 to 1,347 s each on 16 vCPUs (Intel Xeon)."]}